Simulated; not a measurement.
{"formula": "AgAu5Al2", "space_group": "Immm", "property": "electric field gradients and quadrupole couplings", "method": {"name": "r²SCAN", "program": "dft", "known_error": "These runs use's own PAW data, which differ from the ground state's."}, "notes": ["The gradients are for atoms at rest. Vzz is the tensor's principal value of largest size. A coupling is the size of eQVzz/h, for the isotope's tabulated quadrupole moment Q (Stone, IAEA, INDC(NDS)-0833, 2021). A site's number counts its element's sites in the structure's order.", "Spin–orbit coupling is left out, which can move the gradients at and beside Au. In our tests it moved some heavy elements' by next to nothing, and Bi's in Bi₂Se₃ by over half."], "caution": "Some of these results are doubtful; see the notes after them.", "structure": {"cell": {"a": 3.088, "b": 8.247, "c": 10.796}, "sites": [["Ag", "2a", 0, 0, 0], ["Au", "2d", 0.5, 0, 0.5], ["Au", "8l", 0, 0.2401, 0.3667], ["Al", "4j", 0.5, 0, 0.2567]], "relaxed_in": "r²SCAN", "starting_structure": "a calculated one from the Alexandria database"}, "values": {"sites": {"Ag": {"Vzz_1e21_V_per_m2": 3.04, "asymmetry": 0.07}, "Au1": {"Vzz_1e21_V_per_m2": 1.97, "asymmetry": 0.9, "Vzz_axis": "along a", "isotope": "197Au", "quadrupole_coupling_size_MHz": 26.0, "highest_NQR_line_MHz": 14.6}, "Au2": {"Vzz_1e21_V_per_m2": -6.91, "asymmetry": 0.16, "Vzz_axis": "at 42° to its shortest bond (to Al)", "isotope": "197Au", "quadrupole_coupling_size_MHz": 91.4, "highest_NQR_line_MHz": 45.9}, "Al": {"Vzz_1e21_V_per_m2": 2.87, "asymmetry": 0.34, "isotope": "27Al", "quadrupole_coupling_size_MHz": 10.2, "highest_NQR_line_MHz": 2.98}}}, "ground_state": {"method": "r²SCAN", "program": "dft", "energy_above_hull_meV_per_atom": 96, "magnetic_order": "none"}, "notes_on_the_results": {"notes": ["At Au1, a coarser mesh of k-points changes the gradient by 11%.", "By Löwdin's projections in the DFT code, Au1's d orbitals hold 9.71 electrons, and dxy + dx²−y² − (dxz + dyz)/2 − dz² is −0.04, with z along the axis of Vzz; Au2's d orbitals hold 9.69 electrons, and dxy + dx²−y² − (dxz + dyz)/2 − dz² is +0.01, with z along the axis of Vzz. These counts move charge from anions to cations, so they compare only between sites with like neighbours, and to about 0.03 electron. A positive imbalance makes Vzz more positive, but uneven p orbitals, which aren't counted, often outweigh it.", "The gradient at Au1 and Au2 is less sure than the known error says. Those of linear gold(I) were 11 to 38% too small, and those of square-planar gold(III) up to 1.9 mm/s off, most of all where the measured one is near zero.", "At Ag and Al, a coarser mesh of k-points may change the gradient by up to a quarter, or by 0.04 × 10²¹ V/m² where it is small.", "Where the asymmetry is near 1, Vzz's sign and axis say little."]}, "run_times": {"this_property": ["r²SCAN single point with electric field gradients (8 atoms, 3,000 k-points): 2.2 min on 4 vCPUs (Intel Xeon).", "r²SCAN single point with electric field gradients on a coarser k-mesh as a check (8 atoms, 1,500 k-points): 80 s on 4 vCPUs (Intel Xeon).", "r²SCAN single point (8 atoms, 768 k-points): 32 s on 4 vCPUs (Intel Xeon).", "Together these used 16 vCPU-minutes."]}}